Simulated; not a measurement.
{"formula": "Ca2Pt3CuAl4", "space_group": "P-4m2", "property": "plasma frequency and Fermi velocity", "method": {"name": "r²SCAN", "program": "The DFT code and BoltzTraP2 26.3.1", "known_error": "In our tests on 28 metals, its plasma frequencies missed the measured ones by 13% in the median and were mostly too high, most of all in the magnets Fe and FeSn, at 1.7 and 2.6 times the measured."}, "notes": ["BoltzTraP2 interpolated the bands from 276 irreducible k-points. The sums over the Fermi surface are at 300 K, without spin–orbit coupling. The plasma frequency is Drude's, unscreened. All electrons are taken to have one mean free path λ, which isn't calculated. Correlations that make electrons heavier are left out."], "structure": {"cell": {"a": 4.26, "c": 10.201}, "sites": [["Ca", "2g", 0, 0.5, 0.2438], ["Pt", "1a", 0, 0, 0], ["Pt", "2g", 0, 0.5, 0.6342], ["Cu", "1b", 0.5, 0.5, 0], ["Al", "1c", 0.5, 0.5, 0.5], ["Al", "1d", 0, 0, 0.5], ["Al", "2g", 0, 0.5, 0.8777]], "relaxed_in": "r²SCAN", "starting_structure": "a calculated one from the Alexandria database"}, "values": {"plasma_frequency_eV": 4.78, "rms_fermi_velocity_1e5_m_per_s": 6.08, "resistivity_times_mean_free_path_1e-16_ohm_m2": 13.6, "lowest_plasma_frequency_eV": 3.5, "highest_plasma_frequency_eV": 5.3, "resistivity_times_mean_free_path_along_best_axis_1e-16_ohm_m2": 10.8, "resistivity_times_mean_free_path_along_worst_axis_1e-16_ohm_m2": 27.9}, "ground_state": {"method": "r²SCAN", "program": "dft", "energy_above_hull_meV_per_atom": 16, "magnetic_order": "none"}, "notes_on_the_results": {"notes": ["The plasma frequency is 5.30 eV in the ab plane and 3.50 along c, with a root mean square of 4.78. On their own k-mesh, these sums have 0.44 states per eV and atom at the Fermi level.", "The resistivity times λ is 10.8 × 10⁻¹⁶ Ω m² in the ab plane and 27.9 along c, with a harmonic mean of 13.6."]}, "run_times": {"this_property": ["r²SCAN single point with band energies (10 atoms, 256 k-points, bands at 50 k-points): 28 s on 4 vCPUs (AMD EPYC).", "r²SCAN single point with band energies, 4 runs (10 atoms, 256 k-points): from 11 s (bands at 276 k-points) to 21 s (bands at 320 k-points) on 16 vCPUs (AMD EPYC), summing to 65 s.", "BoltzTraP2, band interpolation and Boltzmann transport, 3 runs (10 atoms): from 6 s (10 bands, 126 irreducible k-points) to 9 s (10 bands, 276 irreducible k-points) on 4 vCPUs (AMD EPYC), summing to 23 s.", "Together these used 21 vCPU-minutes."]}}